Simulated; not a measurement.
{"formula": "PrPdSi", "space_group": "P2_1/c", "property": "Bader charges", "method": {"name": "r²SCAN, with Bader's analysis of the density", "program": "our DFT code", "known_error": "In our tests on ten compounds of lanthanides with 4f in the core, our DFT code's charge on the lanthanide was 0.03 to 0.08 e higher than VASP's, and no other element's differed by more."}, "notes": ["Sites are numbered by element in the order of the structure's list, and are given only where an element's atoms differ by 0.05 e or more.", "A Bader charge is not an oxidation state: in a salt it's usually smaller, and in an alloy it also counts how the atoms share the space.", "Our own script averages the atoms' charges, and gives any maximum of the density on a bond between two like atoms of a non-metal or metalloid to those atoms.", "Electrons between the atoms, as in an electride, count as an atom's unless the density has a maximum there.", "The remaining notes are on the crystal's structure and ground state.", "Pr is calculated as trivalent, with its 4f electrons held in the core, so their moment and levels are left out. Its PAW file is pslibrary's, regenerated with an added f projector that was set by agreement with VASP."], "values": {"mean_charges_e": {"Pr": 1.56, "Pd": -1.07, "Si": -0.5}, "charges_of_unlike_sites_e": {"Pd1": -1.12, "Pd2": -1.02, "Si1": -0.68, "Si2": -0.31}, "mean_basin_volumes_Å3": {"Pr": 20.4, "Pd": 22.7, "Si": 20.1}}, "structure": {"cell": {"a": 10.889, "b": 5.893, "c": 7.888, "beta": 92.02}, "sites": [["Pr", "4e", 0.1297, 0.1325, 0.3268], ["Pr", "4e", 0.358, 0.6353, 0.4668], ["Pd", "4e", 0.1691, 0.6092, 0.1791], ["Pd", "4e", 0.4475, 0.1006, 0.3383], ["Si", "4e", 0.0776, 0.632, 0.4659], ["Si", "4e", 0.3577, 0.1413, 0.6264]], "relaxed_in": "r²SCAN", "starting_structure": "a calculated one from the Materials Project"}, "ground_state": {"method": "r²SCAN", "program": "our DFT code", "energy_above_hull_meV_per_atom": 0, "magnetic_order_without_4f_moments": "none"}, "run_times": {"this_property": ["Our DFT code, r²SCAN single point with Bader charges (24 atoms, 180 k-points): 50 s on 16 vCPUs (AMD EPYC)."]}}